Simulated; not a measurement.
{"formula": "AgNiAlF6", "space_group": "P-31c", "property": "band gap and magnetic moments under pressure", "method": {"name": "r²SCAN+U (U = 2.4 eV on Ni), from cells of slightly less and more volume with the shape and atoms relaxed, at 0 K", "program": "dft", "known_error": "In our tests of r²SCAN on nine mostly stiff crystals without moments, the gap's dE/d ln V was on average 1.0 eV from the measured one and its dE/dP 7 meV per GPa, though a soft crystal's error per GPa can be many times that, and those tests say nothing of a magnet's slopes."}, "notes": ["The remaining notes are on the crystal's structure and ground state.", "In our tests on five chlorides and bromides, the gap in r²SCAN with a U was up to 1.5 eV too narrow. We have tested no fluoride, whose gap may be several eV too narrow.", "r²SCAN+U can choose the wrong magnetic order, or give one to a crystal that really has none."], "caution": "The crystal's structure or ground state is in some doubt; see the notes after the results.", "values": {"gap_slope_with_pressure_meV_per_GPa": -37.7, "gap_slope_with_log_volume_eV": 2.1, "least_direct_gap_slope_with_log_volume_eV": 2.1, "log_moment_slope_with_log_volume": 0.0, "hydrostatic_bulk_modulus_GPa": 55.6}, "structure": {"cell": {"a": 5.107, "c": 10.384}, "sites": [["Ag", "2b", 0, 0, 0], ["Ni", "2c", "1/3", "2/3", 0.25], ["Al", "2d", "2/3", "1/3", 0.25], ["F", "12i", 0.0284, 0.385, 0.6517]], "relaxed_in": "r²SCAN+U (U = 2.4 eV on Ni)", "starting_structure": "a calculated one from the Alexandria database"}, "ground_state": {"method": "r²SCAN+U", "program": "dft", "energy_above_hull_meV_per_atom": 36, "band_gap_eV": 3.29, "magnetic_order": "ferromagnetic", "kind_of_order_is_decided_in_this_method": false}, "notes_on_the_results": {"notes": ["With 2% less and more volume (steps of 0.02 in ln V), and the shape and atoms relaxed, in the same magnetic order, the pressure changes by +1.17 and −1.06 GPa, which is a bulk modulus of 55.6 GPa. Each 1% of volume changes a by 0.11% and c by 0.79%.", "The r²SCAN+U gap changes by −42 meV when squeezed and by +42 meV when stretched, so dE/d ln V is 2.10 eV and dE/dP is −37.7 meV per GPa.", "The gap stays direct, so the least direct gap has nearly the same slope.", "The integral of the spin density's size, which is 0.23 μB per atom, changes by +0.01% when squeezed and by −0.01% when stretched, so d ln m/d ln V is 0.00. The net moment doesn't change.", "The remaining notes are on the crystal's structure and ground state.", "The magnetic order is undecided, since the lowest states are too close to rank with confidence."]}, "run_times": {"this_property": ["r²SCAN+U relaxation in a fixed cell, 5 runs (18 atoms, 256 k-points, spin-polarised): from 8 s (1 step) to 37 s (4 steps) on 16 vCPUs, summing to 1.9 min.", "r²SCAN+U single point with band energies, 3 runs (18 atoms, 256 k-points, bands at 28 k-points, spin-polarised): 9 to 10 s each on 16 vCPUs (AMD EPYC), summing to 29 s.", "Together these used 37 vCPU-minutes."]}}